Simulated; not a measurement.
{"formula": "Hf6CoCu", "space_group": "I4/mmm", "property": "Bader charges", "method": {"name": "r²SCAN, with Bader's analysis of the density", "program": "our DFT code", "known_error": "In our tests on over 100 crystals, our DFT code's and VASP's mean charges of an element differed by 0.01 e in the median, and by about 0.3 e at most, in perchlorates, where our DFT code's match a calculation with all the electrons."}, "notes": ["Sites are numbered by element in the order of the structure's list, and are given only where an element's atoms differ by 0.05 e or more.", "A Bader charge is not an oxidation state: in a salt it's usually smaller, and in an alloy it also counts how the atoms share the space.", "Our own script averages the atoms' charges, and gives any maximum of the density on a bond between two like atoms of a non-metal or metalloid to those atoms.", "Electrons between the atoms, as in an electride, count as an atom's unless the density has a maximum there.", "The values leave out spin–orbit coupling.", "The remaining notes are on the crystal's structure and ground state.", "r²SCAN puts the magnetic metals Cr, Fe and Co too low in energy beside many of their compounds, so one that has been made can seem unstable, most of all where that element is among its competing phases.", "r²SCAN can give a metal moments that are too large, or that the real one lacks, and can choose the wrong order."], "structure": {"cell": {"a": 4.476, "c": 15.344}, "sites": [["Hf", "4e", 0, 0, 0.2498], ["Hf", "8g", 0, 0.5, 0.1081], ["Co", "2a", 0, 0, 0], ["Cu", "2b", 0, 0, 0.5]], "relaxed_in": "r²SCAN", "starting_structure": "a calculated one from the Alexandria database"}, "values": {"mean_charges_e": {"Hf": 0.44, "Co": -1.37, "Cu": -1.26}, "charges_of_unlike_sites_e": {"Hf1": 0.2, "Hf2": 0.56}, "mean_basin_volumes_Å3": {"Hf": 19.4, "Co": 19.0, "Cu": 18.1}}, "ground_state": {"method": "r²SCAN", "program": "our DFT code", "energy_above_hull_meV_per_atom": 51, "magnetic_order": "antiferromagnetic"}, "run_times": {"this_property": ["Our DFT code, r²SCAN single point with Bader charges (16 atoms, 288 k-points, spin-polarised): 2.1 min on 16 vCPUs (Intel Xeon)."]}}